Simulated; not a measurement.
{"formula": "Pt5AgP", "space_group": "P4/mmm", "property": "electric field gradients and quadrupole couplings", "method": {"name": "r²SCAN", "program": "dft", "known_error": "In our tests on 74 crystals, 83 quadrupole couplings of various elements lay typically 10% from the measured ones, and within 25% four times in five, though small ones can be far off."}, "notes": ["The gradients are for atoms at rest. Vzz is the tensor's principal value of largest size. A site's number counts its element's sites in the structure's order.", "Spin–orbit coupling is left out, which can move the gradients at and beside Pt. In our tests it moved some heavy elements' by next to nothing, and Bi's in Bi₂Se₃ by over half."], "caution": "Some of these results are doubtful; see the notes after them.", "values": {"sites": {"Pt1": {"Vzz_1e21_V_per_m2": null}, "Pt2": {"Vzz_1e21_V_per_m2": null}, "Ag": {"Vzz_1e21_V_per_m2": 1.41, "asymmetry": 0.0, "Vzz_axis": "along c"}, "P": {"Vzz_1e21_V_per_m2": 1.05, "asymmetry": 0.0}}}, "structure": {"cell": {"a": 3.92, "c": 7.067}, "sites": [["Pt", "1a", 0, 0, 0], ["Pt", "4i", 0, 0.5, 0.2978], ["Ag", "1c", 0.5, 0.5, 0], ["P", "1b", 0, 0, 0.5]], "relaxed_in": "r²SCAN", "starting_structure": "a calculated one from the Materials Project"}, "ground_state": {"method": "r²SCAN", "program": "dft", "energy_above_hull_meV_per_atom": 22, "magnetic_order": "none"}, "notes_on_the_results": {"notes": ["In 10²¹ V/m², Vzz comes out as +0.77 (asymmetry 0.00) at Pt1 and +3.08 (asymmetry 0.58) at Pt2. That isn't given as a value, since it's what is left of large parts that cancel, on which our codes have disagreed.", "By Löwdin's projections, Ag's d orbitals hold 9.81 electrons, and dxy + dx²−y² − (dxz + dyz)/2 − dz² is 0.00, with z along the axis of Vzz. These counts move charge from anions to cations, so they compare only between sites with like neighbours, and to about 0.03 electron. A positive imbalance makes Vzz more positive, but uneven p orbitals, which aren't counted, often outweigh it.", "At P, a coarser mesh of k-points may change the gradient by up to a quarter, or by 0.04 × 10²¹ V/m² where it is small."]}, "run_times": {"this_property": ["r²SCAN single point with electric field gradients (7 atoms, 3,600 k-points): 10 s on 16 vCPUs (AMD EPYC).", "r²SCAN single point with electric field gradients (7 atoms, 1,690 k-points): 15 s on 4 vCPUs (AMD EPYC).", "r²SCAN single point (7 atoms, 810 k-points): 11 s on 4 vCPUs (AMD EPYC).", "Together these used 4.4 vCPU-minutes."]}}